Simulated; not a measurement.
{"formula": "C9H5AsS2", "space_group": "P2_1/c", "property": "effective masses", "method": {"name": "r²SCAN+rVV10 without spin–orbit coupling or phonons, as the bare bands' conductivity masses, averaged over each edge's carriers at 300 K", "program": "The DFT code and BoltzTraP2 26.3.1"}, "notes": ["A carrier's mass is the harmonic mean over directions.", "The distance to the next band is the least at one k-point, among the states within 0.1 eV of the edge.", "Coordinates of k are in the reciprocal axes of the conventional cell."], "caution": "Some of these results are doubtful; see the notes after them.", "values": {"electron_mass_mₑ": 2.6, "electron_masses_by_direction_mₑ": {"along b": 1.0, "at 11° from [101]": 8.6, "at 13° from [10−1]": 17}, "electron_density_of_states_mass_mₑ": 5.1, "effective_density_of_conduction_states_at_300_K_per_cm3": 2.9e+20, "conduction_bottom_at": "near k = (0.49, 0.41, 0.02)", "distance_to_the_next_conduction_band_eV": 0.0, "hole_mass_mₑ": 3.4, "hole_masses_by_direction_mₑ": {"along b": 2.3, "along a": 3.3, "normal to the ab plane": 7.5}, "hole_density_of_states_mass_mₑ": 4.6, "effective_density_of_valence_states_at_300_K_per_cm3": 2.5e+20, "valence_top_at": "near k = (0, 0.39, 0)", "distance_to_the_next_valence_band_eV": 0.0}, "structure": {"cell": {"a": 10.377, "b": 6.127, "c": 15.244, "beta": 118.55}, "sites": [["C", "4e", 0.0232, 0.1495, 0.1856], ["C", "4e", 0.087, 0.1532, 0.9368], ["C", "4e", 0.0959, 0.5497, 0.3945], ["C", "4e", 0.1651, 0.0644, 0.2314], ["C", "4e", 0.2029, 0.6365, 0.7028], ["C", "4e", 0.2417, 0.6391, 0.4446], ["C", "4e", 0.2907, 0.1677, 0.3112], ["C", "4e", 0.3377, 0.5113, 0.5202], ["C", "4e", 0.4162, 0.0523, 0.341], ["H", "4e", 0.0045, 0.1966, 0.713], ["H", "4e", 0.2702, 0.7066, 0.9235], ["H", "4e", 0.2848, 0.177, 0.8431], ["H", "4e", 0.4531, 0.5379, 0.5699], ["H", "4e", 0.4744, 0.5921, 0.1015], ["As", "4e", 0.0793, 0.6737, 0.1029], ["S", "4e", 0.2567, 0.2217, 0.035], ["S", "4e", 0.3887, 0.6861, 0.7738]], "relaxed_in": "r²SCAN+rVV10", "starting_structure": "a measured one from the Crystallography Open Database"}, "ground_state": {"method": "r²SCAN+rVV10", "program": "dft", "energy_above_hull_meV_per_atom": 274, "magnetic_order": "none"}, "notes_on_the_results": {"notes": ["The remaining notes are on the crystal's structure and ground state.", "In our tests on crystals of molecules, so narrow a gap in r²SCAN+rVV10 was typically 25 to 40% narrower than HSE06's, which may itself be too narrow."], "on_the_method": {"known_error": "We have no test on crystals of molecules or on bands as narrow as its holes', whose masses depend strongly on the functional, and whose real carriers often hop as small polarons."}}, "run_times": {"this_property": ["r²SCAN+rVV10 single point with band energies, 7 runs (68 atoms, 12 k-points): from 7 s (bands at 2 k-points) to 2.2 min (bands at 320 k-points) on 16 vCPUs, summing to 7.7 min.", "BoltzTraP2, band interpolation and Boltzmann transport (68 atoms, 8 bands, 654 irreducible k-points): 15 s on 4 vCPUs (AMD EPYC).", "Together these used 2.1 vCPU-hours."]}}